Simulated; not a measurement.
{"formula": "Zr2TaPd9", "space_group": "P4/mmm", "property": "electric field gradients and quadrupole couplings", "method": {"name": "r²SCAN", "program": "our DFT code", "known_error": "In our tests on 74 crystals, none a known magnet or with a U, 83 quadrupole couplings lay typically 10% from the measured ones, but small ones can be far off, and in four salts with nearly degenerate d orbitals Fe's Mössbauer splittings were mostly 1.6 to 3 times too large."}, "notes": ["The gradients are for atoms at rest. Vzz is the tensor's principal value of largest size. A coupling is the size of eQVzz/h, for the isotope's tabulated quadrupole moment Q (Stone, IAEA, INDC(NDS)-0833, 2021). A site's number counts its element's sites in the structure's order.", "Spin–orbit coupling is left out, which can move the gradients at and beside Ta. In our tests it moved some heavy elements' by next to nothing, and Bi's in Bi₂Se₃ by over half.", "The gradients are those of the magnetic state, whose order, uneven filling of the orbitals or slight distortion can give a site a gradient or an asymmetry that the structure's symmetry forbids. Where it makes a site's atoms differ, the largest is given. An NQR line leaves out the hyperfine field of that order, which would split it."], "caution": "Some of these results are doubtful; see the notes after them.", "values": {"sites": {"Zr": {"Vzz_1e21_V_per_m2": -0.6, "asymmetry": 0.0, "isotope": "91Zr", "quadrupole_coupling_size_MHz": 2.55, "highest_NQR_line_MHz": 0.764}, "Ta": {"Vzz_1e21_V_per_m2": 5.67, "asymmetry": 0.0, "isotope": "181Ta", "quadrupole_coupling_size_MHz": 435, "highest_NQR_line_MHz": 93.2}, "Pd1": {"Vzz_1e21_V_per_m2": -4.14, "asymmetry": 0.0, "Vzz_axis": "along c", "isotope": "105Pd", "quadrupole_coupling_size_MHz": 66.1, "highest_NQR_line_MHz": 19.8}, "Pd2": {"Vzz_1e21_V_per_m2": -8.71, "asymmetry": 0.16, "Vzz_axis": "at right angles to c", "isotope": "105Pd", "quadrupole_coupling_size_MHz": 139, "highest_NQR_line_MHz": 41.5}, "Pd3": {"Vzz_1e21_V_per_m2": -9.39, "asymmetry": 0.0, "Vzz_axis": "along c", "isotope": "105Pd", "quadrupole_coupling_size_MHz": 150, "highest_NQR_line_MHz": 45.0}, "Pd4": {"Vzz_1e21_V_per_m2": -7.63, "asymmetry": 0.1, "Vzz_axis": "at right angles to c", "isotope": "105Pd", "quadrupole_coupling_size_MHz": 122, "highest_NQR_line_MHz": 36.5}}}, "structure": {"cell": {"a": 3.979, "c": 11.939}, "sites": [["Zr", "2g", 0, 0, 0.3327], ["Ta", "1a", 0, 0, 0], ["Pd", "1c", 0.5, 0.5, 0], ["Pd", "2e", 0, 0.5, 0.5], ["Pd", "2h", 0.5, 0.5, 0.3304], ["Pd", "4i", 0, 0.5, 0.1619]], "relaxed_in": "r²SCAN", "starting_structure": "a calculated one from the Alexandria database"}, "ground_state": {"method": "r²SCAN", "program": "our DFT code", "energy_above_hull_meV_per_atom": 86, "magnetic_order": "ferromagnetic", "kind_of_order_is_decided_in_this_method": false}, "notes_on_the_results": {"notes": ["By Löwdin's projections, Pd2's d orbitals hold 9.28 electrons, and dxy + dx²−y² − (dxz + dyz)/2 − dz² is −0.06, with z along the axis of Vzz; Pd3's d orbitals hold 9.28 electrons, and dxy + dx²−y² − (dxz + dyz)/2 − dz² is −0.06, with z along the axis of Vzz; Pd4's d orbitals hold 9.25 electrons, and dxy + dx²−y² − (dxz + dyz)/2 − dz² is −0.07, with z along the axis of Vzz. These counts move charge from anions to cations, so they compare only between sites with like neighbours, and to about 0.03 electron. A positive imbalance makes Vzz more positive, but uneven p orbitals, which aren't counted, often outweigh it.", "The gradient at Pd1, Pd2, Pd3 and Pd4 is what is left of large parts that cancel. In our repeats of gradients over 0.3 × 10²¹ V/m² that passed our other checks, our DFT code's and VASP's sizes differed by over a quarter at 3 of 36 sites of Pd and 12 of 55 of Pt.", "At Zr and Ta, a coarser mesh of k-points may change the gradient by up to a quarter, or by 0.04 × 10²¹ V/m² where it is small.", "The remaining notes are on the crystal's structure and ground state.", "The magnetic order is undecided, since the lowest states are too close to rank with confidence. DFT often gives a metal weak moments that the real one lacks, so this one's may not be real.", "The moments vanish in a run with spin–orbit coupling, so the magnetic order that is given may exist only without it."]}, "run_times": {"this_property": ["Our DFT code, r²SCAN single point with electric field gradients, 2 runs (12 atoms, spin-polarised): 42 s (486 k-points) and 70 s (972 k-points) on 16 vCPUs (Intel Xeon).", "Our DFT code, r²SCAN single point (12 atoms, 648 k-points, spin-polarised): 63 s on 16 vCPUs (Intel Xeon).", "Together these used 47 vCPU-minutes."]}}